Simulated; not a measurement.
{"formula": "BaBiO(AsO4)", "space_group": "P-1", "property": "Seebeck coefficient against doping and temperature", "of": {"carriers": "holes"}, "method": {"name": "Boltzmann equation at a constant relaxation time, on r²SCAN's bands with spin–orbit coupling", "program": "The DFT code and BoltzTraP2 26.3.1", "known_error": "In our only tests with gaps over 1 eV in r²SCAN, on three oxides and TiCoSb, whose gaps reach 2.2 eV, it fell short of all 14 measured coefficients, typically by a third."}, "notes": ["BoltzTraP2 interpolated the bands from 296 k-points that symmetry leaves distinct, and misses further points near the edges by about 1 meV.", "Each mass is that of one parabolic band with as many holes and the same conductivity or Seebeck coefficient.", "The values without an axis are for grains of all orientations side by side. In so low a symmetry the axes are the conductivity's principal ones, which are found anew at each doping and temperature.", "While one sign of carrier conducts, the coefficient depends on how the relaxation time changes with energy, and not on its length. The second set of values has scattering in proportion to the density of states, which in doped crystals missed measurements by more, nearly always falling short, and sometimes had the wrong sign.", "The highest power factor is sought among the dopings of 10¹⁷ to 10²¹ per cm³ that give the coefficient the carriers' own sign, and leave the Fermi level within 0.5 eV of the gap.", "Doping only moves the Fermi level in the static crystal's bands, which is crude at 10²¹ per cm³. Phonon drag and polarons are left out, and whether the crystal can be so doped or so heated isn't calculated.", "The remaining notes are on the crystal's structure and ground state.", "With spin–orbit coupling a gap in r²SCAN is usually too narrow, so it needn't be nearer the real one than the gap without."], "values": {"net_doping_per_cm3": [1e+18, 1e+19, 1e+20, 1e+21], "seebeck_coefficient_microvolt_per_K": {"300 K": [639, 442, 249, 92], "600 K": [724, 525, 328, 140], "900 K": [760, 562, 364, 168]}, "seebeck_coefficient_with_scattering_by_density_of_states_microvolt_per_K": {"300 K": [579, 381, 190, 47], "600 K": [671, 473, 278, 104], "900 K": [724, 526, 329, 143]}, "seebeck_coefficient_by_axis_microvolt_per_K": {"best conducting": {"300 K": [638, 440, 248, 94], "600 K": [724, 526, 329, 142], "900 K": [760, 562, 363, 167]}, "second": {"300 K": [632, 434, 241, 83], "600 K": [714, 515, 318, 128], "900 K": [755, 556, 359, 166]}, "third": {"300 K": [674, 476, 281, 105], "600 K": [747, 548, 350, 153], "900 K": [775, 577, 378, 177]}}, "conductivity_over_relaxation_time_1e18_per_ohm_m_s": {"300 K": [0.011, 0.11, 1.1, 8.9], "600 K": [0.0087, 0.087, 0.85, 7.4], "900 K": [0.007, 0.07, 0.69, 6.1]}, "conductivity_over_relaxation_time_by_axis_1e18_per_ohm_m_s": {"best conducting": {"300 K": [0.018, 0.18, 1.7, 14], "600 K": [0.014, 0.14, 1.4, 12], "900 K": [0.011, 0.11, 1.1, 10]}, "second": {"300 K": [0.012, 0.12, 1.1, 8.7], "600 K": [0.0087, 0.087, 0.85, 6.9], "900 K": [0.0067, 0.067, 0.66, 5.7]}, "third": {"300 K": [0.0034, 0.034, 0.35, 3.5], "600 K": [0.0034, 0.034, 0.34, 3.1], "900 K": [0.003, 0.03, 0.3, 2.7]}}, "fermi_level_below_the_valence_band_top_eV": {"300 K": [-0.13, -0.07, -0.01, 0.09], "600 K": [-0.32, -0.2, -0.08, 0.07], "900 K": [-0.53, -0.35, -0.17, 0.03]}, "conductivity_mass_in_electron_masses": {"300 K": [2.5, 2.5, 2.6, 3.2], "600 K": [3.2, 3.3, 3.3, 3.8], "900 K": [4.0, 4.0, 4.1, 4.6]}, "seebeck_mass_in_electron_masses": {"300 K": [3.1, 3.1, 3.1, 3.3], "600 K": [3.0, 3.0, 3.0, 2.8], "900 K": [2.6, 2.6, 2.6, 2.4]}, "highest_power_factor_over_relaxation_time_1e10_W_per_m_K2_s": {"300 K": 8.6, "600 K": 15, "900 K": 18}, "doping_at_that_power_factor_per_cm3": {"300 K": 4e+20, "600 K": 6e+20, "900 K": 8e+20}, "seebeck_coefficient_at_that_power_factor_microvolt_per_K": {"300 K": 145, "600 K": 179, "900 K": 188}, "gap_of_these_bands_eV": 3.68}, "structure": {"cell": {"a": 6.257, "b": 7.193, "c": 7.257, "alpha": 106.93, "beta": 103.16, "gamma": 108.85}, "sites": [["Ba", "2i", 0.1871, 0.3371, 0.1311], ["Bi", "2i", 0.3872, 0.9521, 0.7444], ["As", "2i", 0.1777, 0.3537, 0.6523], ["O", "2i", 0.0229, 0.6374, 0.2312], ["O", "2i", 0.0423, 0.178, 0.4032], ["O", "2i", 0.2746, 0.9672, 0.9954], ["O", "2i", 0.3414, 0.5939, 0.6507], ["O", "2i", 0.3867, 0.294, 0.7913]], "relaxed_in": "r²SCAN", "starting_structure": "a guess, made by putting other elements into another crystal's structure, and relaxing or resizing it with learned potentials"}, "ground_state": {"method": "r²SCAN", "program": "dft", "energy_above_hull_meV_per_atom": 2, "magnetic_order": "none"}, "notes_on_the_results": {"notes": ["The bands have a gap of 3.68 eV, against a gap of 4.00 eV without spin–orbit coupling.", "Within 0.3 eV of their top, the valence bands have maxima at the zone-boundary point k = (0.5, −0.5, 0) (one valley) and at the zone-boundary point k = (0, 0.5, 0) (one valley, 0.26 eV lower). Here k is in the reciprocal axes of the conventional cell. Valleys with a barrier of under 15 meV between them count as one.", "The remaining notes are on the crystal's structure and ground state.", "Without spin–orbit coupling, a wide gap in r²SCAN of an oxide of Bi is typically within about 10% of the measured edge of absorption."]}, "run_times": {"this_property": ["r²SCAN+SOC single point with band energies, 2 runs (16 atoms, 36 k-points): 42 s (bands at 76 k-points) and 96 s (bands at 252 k-points) on 16 vCPUs (AMD EPYC).", "BoltzTraP2, band interpolation and Boltzmann transport (16 atoms, 11 bands, 296 irreducible k-points): 3 s on 4 vCPUs (AMD EPYC).", "BoltzTraP2, band interpolation and search for valleys (16 atoms, 11 bands, 296 irreducible k-points): 2 s on 4 vCPUs (AMD EPYC).", "Together these used 37 vCPU-minutes."]}}